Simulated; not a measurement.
{"formula": "Pt2GeSi", "space_group": "Pmc2_1", "property": "Bader charges", "method": {"name": "r²SCAN, with Bader's analysis of the density", "program": "our DFT code", "known_error": "In our tests on over 100 crystals, our DFT code's and VASP's mean charges of an element differed by 0.01 e in the median, and by about 0.3 e at most, in perchlorates, where our DFT code's match a calculation with all the electrons."}, "notes": ["A Bader charge is not an oxidation state: in a salt it's usually smaller, and in an alloy it also counts how the atoms share the space.", "Our own script averages the atoms' charges, and gives any maximum of the density on a bond between two like atoms of a non-metal or metalloid to those atoms.", "Electrons between the atoms, as in an electride, count as an atom's unless the density has a maximum there.", "The values leave out spin–orbit coupling."], "caution": "The crystal's structure or ground state is in some doubt; see the notes after the results.", "structure": {"cell": {"a": 3.667, "b": 6.05, "c": 5.69}, "sites": [["Pt", "2a", 0, 0.0465, 0], ["Pt", "2b", 0.5, 0.4323, 0.0168], ["Ge", "2a", 0, 0.3386, 0.6912], ["Si", "2b", 0.5, 0.1653, 0.3251]], "relaxed_in": "r²SCAN", "starting_structure": "a calculated one from the Open Quantum Materials Database"}, "values": {"mean_charges_e": {"Pt": -0.88, "Ge": 0.66, "Si": 1.11}, "mean_basin_volumes_Å3": {"Pt": 19.4, "Ge": 13.1, "Si": 11.1}}, "ground_state": {"method": "r²SCAN", "program": "our DFT code", "energy_above_hull_meV_per_atom": 27, "magnetic_order": "none"}, "notes_on_the_results": {"notes": ["The remaining notes are on the crystal's structure and ground state.", "Another structure of this formula, one from OQMD in space group P2_1/m, lies 18 meV per atom below the crystal."]}, "run_times": {"this_property": ["Our DFT code, r²SCAN single point with Bader charges (8 atoms, 672 k-points): 72 s on 4 vCPUs (Intel Xeon)."]}}